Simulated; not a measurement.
{"material": "amorphous In₄₈Zn₂₆Zr₂₆ oxide", "family": "amorphous oxide semiconductors", "design": {"base": "In", "second": "Zr", "second_percent": 26, "third": "Zn", "third_percent": 26, "fourth": null, "fourth_percent": 0}, "nominal_atomic_percent": {"In": 19.2, "O": 60.0, "Zn": 10.4, "Zr": 10.4}, "method": "One cell of this glass, which learned potentials quenched from the melt and DFT then relaxed. One cell's values scatter about the glass's. Springs kept the hot anions from pairing. So fast a quench leaves more disorder than a real glass has, and the composition may really crystallise or unmix. VASP then calculated the cells in r²SCAN+rVV10 at one k-point, without spin. A cell counts as relaxed if no force is over 0.15 eV/Å. A learned potential proposes how the ions follow a strain or a field, and directions in which it slides are pinned. That can leave one cell's modulus a fifth too high. The moduli are Voigt's averages, an upper bound. Neighbours are counted within 1.32 times the cation's usual distance to its three nearest anions, and their means are over the cations. The mean bond length averages each kind of bond's median. The formation energy is from the elements' crystals and molecules, whose runs had their own cutoff and k-meshes, with no correction. The electrons' responses are plain r²SCAN's. The spectrum is of independent electrons on a finer mesh, with the empty bands raised by HSE06's shift. Tauc's line is fitted where α is 30,000 to 200,000 per cm, and no gap is given where it ends well below the cells' lowest transitions. The index is at 633 nm, from ε∞ in a finite field, with that spectrum's dispersion.", "check_against_measurements": {"summary": "Against measurements on dense films and bulk glasses of oxides and oxynitrides, this method's mean error, and its root-mean-square error in a change, were: density 1% low and 5% (45 cases); Young's modulus 18% low and 21% (29 cases); index 1% high and 3% (34 cases); dielectric constant κ 3% low and 37% (76 cases); Tauc gap 13% low and 23% (31 cases, and 1 with no value). Over amorphous materials of all sorts, they were 1% high and 2% for 50 bond lengths, and 1% high and 13% for 53 coordination numbers. No formation energy or thermal conductivity was compared.", "properties": {"density": {"bar": "met", "least_change_taken_as_resolved": "12%"}, "Young's modulus": {"bar": "missed, with an error in a change of 21% (23% among films), against a bar of 11% and 64% for predicting no change", "least_change_taken_as_resolved": "26%"}, "refractive index": {"bar": "missed, with an error in a change of 4.1% among films, against a bar of 3.5% and 19% for predicting no change", "least_change_taken_as_resolved": "7%"}, "dielectric constant κ": {"bar": "missed, with an error in a change of 37% (45% among films), against a bar of 15% and 90% for predicting no change", "least_change_taken_as_resolved": "57%"}, "mean bond length": {"bar": "missed, with an error in a change of 2.7% among films, against a bar of 2% and 22% for predicting no change", "least_change_taken_as_resolved": "4%"}, "mean coordination number": {"bar": "missed, with an error in a change of 13% (15% among films), against a bar of 10% and 69% for predicting no change", "least_change_taken_as_resolved": "17%"}}}, "atoms_in_the_cell": {"In": 20, "O": 63, "Zn": 11, "Zr": 11}, "density_g_per_cm3": 5.982, "youngs_modulus_gpa": 90.366, "mean_coordination": 5.357, "mean_bond_length_angstrom": 2.11, "formation_energy_ev_per_atom": -2.266, "bulk_modulus_gpa": 97.328, "shear_modulus_gpa": 33.587, "failures": [], "structure_from_the_learned_potential": {"cubic_cell_side_angstrom": 11.186, "positions_angstrom": {"In": [[1.469, 0.16, 5.342], [3.09, 9.271, 3.605], [5.387, 0.111, 3.134], [1.871, 10.908, 1.115], [4.02, 5.36, 7.747], [3.631, 5.685, 1.454], [0.752, 2.971, 8.346], [2.701, 2.841, 2.8], [4.788, 0.059, 6.48], [8.387, 3.446, 10.258], [9.049, 0.951, 8.397], [6.271, 8.192, 1.845], [4.741, 10.579, 10.956], [9.117, 3.353, 2.414], [0.951, 6.397, 3.271], [5.963, 2.887, 1.332], [7.41, 9.411, 9.264], [1.799, 3.8, 5.643], [1.788, 10.955, 8.759], [6.529, 8.346, 5.023]], "O": [[11.142, 6.66, 1.376], [10.187, 3.957, 0.696], [8.101, 2.188, 0.938], [10.716, 10.602, 5.899], [1.571, 1.798, 1.374], [2.438, 4.11, 7.606], [7.61, 0.045, 2.938], [8.488, 11.0, 10.156], [3.924, 3.591, 1.012], [9.647, 1.698, 3.764], [10.662, 7.436, 6.584], [11.044, 3.716, 6.598], [8.429, 10.368, 7.464], [7.95, 7.002, 5.897], [4.771, 2.094, 3.06], [10.337, 0.672, 0.968], [1.498, 1.284, 7.323], [3.746, 10.282, 1.761], [8.578, 1.782, 6.362], [7.464, 2.312, 8.74], [10.18, 2.41, 9.445], [10.839, 10.816, 8.906], [8.453, 6.839, 0.418], [1.911, 8.844, 5.297], [5.819, 6.386, 4.426], [0.974, 9.492, 11.046], [9.277, 9.556, 1.173], [1.357, 3.451, 10.312], [6.618, 9.531, 0.324], [10.665, 7.784, 3.6], [1.037, 5.791, 5.279], [5.985, 4.877, 7.698], [2.439, 6.265, 11.099], [5.35, 9.159, 3.459], [2.958, 7.139, 3.041], [5.062, 2.166, 6.695], [2.902, 0.592, 10.425], [8.666, 5.24, 9.164], [6.178, 7.529, 8.623], [1.413, 2.155, 4.397], [3.488, 4.142, 4.4], [9.584, 4.609, 4.12], [3.267, 10.236, 7.542], [3.523, 6.609, 6.146], [1.203, 10.61, 3.14], [0.215, 6.434, 9.868], [8.901, 8.039, 8.672], [6.681, 3.556, 4.924], [5.369, 9.163, 6.474], [1.712, 4.734, 2.127], [3.545, 11.108, 4.712], [3.552, 8.968, 10.157], [1.021, 8.742, 8.217], [7.288, 4.43, 2.451], [7.84, 7.361, 3.049], [8.32, 4.68, 6.508], [6.52, 4.093, 10.9], [8.345, 9.426, 4.875], [5.579, 10.358, 8.997], [5.41, 6.536, 1.112], [6.382, 0.368, 5.129], [5.87, 0.784, 0.907], [3.001, 7.124, 8.447]], "Zn": [[9.831, 2.904, 5.341], [9.53, 6.766, 10.028], [11.058, 2.224, 0.106], [7.06, 5.585, 0.734], [4.913, 2.816, 4.845], [3.983, 6.049, 4.404], [2.861, 2.447, 11.036], [11.023, 0.733, 2.82], [10.284, 5.475, 6.067], [9.532, 7.975, 5.039], [10.375, 10.334, 10.827]], "Zr": [[7.505, 5.29, 4.443], [1.681, 7.457, 6.584], [9.482, 7.774, 1.915], [1.81, 7.877, 10.036], [4.512, 8.688, 8.262], [8.345, 0.19, 4.923], [7.989, 0.095, 0.968], [10.257, 9.381, 7.458], [6.902, 3.075, 6.984], [7.613, 6.249, 7.825], [0.663, 5.164, 0.203]]}}, "structure_relaxed_by_dft": {"cubic_cell_side_angstrom": 11.175, "positions_angstrom": {"In": [[1.468, 0.124, 5.335], [3.086, 9.259, 3.591], [5.371, 0.111, 3.144], [1.849, 10.878, 1.115], [4.014, 5.346, 7.763], [3.631, 5.685, 1.456], [0.762, 2.955, 8.334], [2.715, 2.839, 2.794], [4.79, 0.063, 6.488], [8.384, 3.442, 10.248], [9.039, 0.95, 8.385], [6.289, 8.185, 1.838], [4.725, 10.583, 10.939], [9.106, 3.346, 2.409], [0.94, 6.354, 3.275], [5.951, 2.888, 1.321], [7.389, 9.408, 9.268], [1.786, 3.783, 5.628], [1.786, 10.932, 8.736], [6.53, 8.348, 5.015]], "O": [[11.121, 6.635, 1.366], [10.165, 3.949, 0.677], [8.092, 2.196, 0.932], [10.689, 10.592, 5.904], [1.557, 1.781, 1.405], [2.437, 4.093, 7.594], [7.581, 0.059, 2.937], [8.467, 11.005, 10.146], [3.919, 3.592, 1.003], [9.633, 1.703, 3.766], [10.651, 7.427, 6.585], [11.038, 3.705, 6.591], [8.404, 10.348, 7.462], [7.948, 7.006, 5.89], [4.769, 2.096, 3.052], [10.333, 0.669, 0.982], [1.497, 1.27, 7.296], [3.74, 10.275, 1.749], [8.567, 1.78, 6.364], [7.447, 2.307, 8.739], [10.176, 2.411, 9.421], [10.826, 10.799, 8.904], [8.432, 6.855, 0.415], [1.913, 8.861, 5.3], [5.817, 6.379, 4.422], [0.944, 9.45, 11.067], [9.248, 9.548, 1.169], [1.354, 3.422, 10.304], [6.6, 9.53, 0.316], [10.677, 7.776, 3.596], [1.051, 5.789, 5.294], [5.989, 4.893, 7.663], [2.438, 6.256, 11.091], [5.345, 9.142, 3.445], [2.945, 7.129, 3.038], [5.054, 2.175, 6.705], [2.867, 0.586, 10.418], [8.656, 5.231, 9.154], [6.172, 7.523, 8.632], [1.399, 2.131, 4.367], [3.478, 4.134, 4.396], [9.59, 4.621, 4.096], [3.258, 10.209, 7.519], [3.539, 6.611, 6.164], [1.204, 10.582, 3.143], [0.218, 6.402, 9.842], [8.888, 8.028, 8.664], [6.696, 3.537, 4.919], [5.367, 9.151, 6.469], [1.706, 4.715, 2.121], [3.558, 11.1, 4.708], [3.526, 8.981, 10.135], [1.014, 8.727, 8.214], [7.269, 4.428, 2.446], [7.846, 7.329, 3.044], [8.341, 4.682, 6.497], [6.506, 4.089, 10.875], [8.348, 9.421, 4.841], [5.557, 10.356, 8.975], [5.406, 6.539, 1.106], [6.379, 0.368, 5.137], [5.863, 0.797, 0.882], [2.988, 7.109, 8.445]], "Zn": [[9.804, 2.918, 5.341], [9.526, 6.757, 10.022], [11.043, 2.204, 0.087], [7.058, 5.58, 0.722], [4.918, 2.819, 4.843], [3.977, 6.052, 4.412], [2.864, 2.436, 11.024], [11.111, 0.857, 2.829], [10.27, 5.468, 6.101], [9.535, 7.971, 5.03], [10.349, 10.322, 10.819]], "Zr": [[7.503, 5.288, 4.423], [1.69, 7.454, 6.574], [9.489, 7.772, 1.916], [1.795, 7.868, 10.039], [4.502, 8.664, 8.242], [8.35, 0.203, 4.912], [7.98, 0.11, 0.971], [10.232, 9.36, 7.462], [6.894, 3.078, 6.983], [7.614, 6.262, 7.818], [0.662, 5.139, 0.194]]}}, "run_times": ["melt and quench on the learned potential PET-MAD-S 1.6 (with VASP's single points, to correct its pressure), 6 runs (98 to 105 atoms): 2,749 to 5,292 s each on 16 vCPUs (AMD EPYC, Intel Xeon).", "r²SCAN+rVV10 relaxation in VASP, 6 runs (98 to 105 atoms): 1,042 to 5,671 s each on 16 vCPUs (AMD EPYC).", "r²SCAN response to a field in VASP, 4 runs (98 to 105 atoms): 1,651 to 3,006 s each on 16 vCPUs (AMD EPYC, Intel Xeon).", "r²SCAN+rVV10 force constants in VASP, 4 runs (98 to 105 atoms): 1,738 to 2,396 s each on 16 vCPUs (AMD EPYC, Intel Xeon).", "r²SCAN+rVV10 elastic constants in VASP, 6 runs (98 to 105 atoms): 2,302 to 5,544 s each on 16 vCPUs (AMD EPYC, Intel Xeon).", "HSE06 levels in VASP, 4 runs (98 to 105 atoms): 265 to 382 s each on 16 vCPUs (AMD EPYC, Intel Xeon).", "r²SCAN optical spectrum in VASP, 4 runs (98 to 105 atoms): 917 to 2,300 s each on 16 vCPUs (AMD EPYC)."]}